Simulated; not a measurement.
{"formula": "Bi2TiO5", "space_group": "Cmc2_1", "property": "spin–orbit splittings at the band edges", "method": {"name": "r²SCAN with spin–orbit coupling", "program": "dft", "known_error": "In our tests on 11 semiconductors with no atom heavier than tellurium, r²SCAN's split-off energies were typically 5% under the measured ones (in Carrier and Wei, arXiv:cond-mat/0403409), while its gaps are usually too narrow, and its spin splittings have had only one test against measurement (Sakano et al., arXiv:1205.3005)."}, "notes": ["The bands, and so the gap, were made self-consistent with spin–orbit coupling, with no atom moved.", "Coordinates of k are in the reciprocal axes of the conventional cell.", "The remaining notes are on the crystal's structure and ground state.", "With spin–orbit coupling a gap in r²SCAN is usually too narrow, so it needn't be nearer the real one than the gap without."], "caution": "The crystal's structure or ground state is in some doubt; see the notes after the results.", "values": {"r²SCAN_gap_without_the_coupling_eV": 3.14, "r²SCAN_gap_with_the_coupling_eV": 2.91, "valence_top_at": "near k = (0, 0.02, 0)", "conduction_bottom_at": "near k = (0.17, 0, 0)", "valence_spin_splitting_meV": 1, "valence_spin_splitting_coefficient_α_eV_Å": "under 0.05", "conduction_spin_splitting_meV": 70, "conduction_spin_splitting_coefficient_α_eV_Å": 0.53}, "structure": {"cell": {"a": 15.947, "b": 5.596, "c": 5.563}, "sites": [["Bi", "8b", 0.1693, 0.2062, 0], ["Ti", "4a", 0, 0.3085, 0.4529], ["O", "4a", 0, 0.421, 0.7652], ["O", "8b", 0.094, 0.1464, 0.3861], ["O", "8b", 0.2456, 0.03, 0.7121]], "relaxed_in": "r²SCAN", "starting_structure": "a calculated one from the Materials Project"}, "ground_state": {"method": "r²SCAN", "program": "dft", "energy_above_hull_meV_per_atom": 13, "magnetic_order": "none"}, "notes_on_the_results": {"notes": ["Without the coupling, neither edge is a threefold level that lies clear of the other bands, so no split-off energy is given.", "Spins at the valence edge: the band's two branches lie 1.2 meV apart. The edge lies 0.023 Å⁻¹ from Γ, where time reversal makes them meet, and under 1 meV higher than the band there. Near Γ they have no splitting that is linear in k, or one with a coefficient under 0.05 eV Å.", "Spins at the conduction edge: the band's two branches lie 70 meV apart. The edge lies 0.066 Å⁻¹ from Γ, where time reversal makes them meet, and 17 meV lower than the band there. Near Γ they part by 2αk, with a linear coefficient α of 0.53 eV Å along [1 0 0], 0.26 along [0 1 0], and next to nothing at right angles to both. The spins turn the opposite way to k as k goes round the point, in Dresselhaus's pattern. Their component along any one axis makes up at most 85% of their squared length, with each direction of k weighted by its splitting squared. But the spin–orbit field that splits the branches keeps less to one axis than the spins do, since they follow it more fully along some axes than along others. The field's share, which is the largest α² over the sum of α² along α's three principal axes, is 81%, and counts as the overall share.", "The remaining notes are on the crystal's structure and ground state.", "Only estimates put some other structures of this formula higher, so one may still be lower. They rest partly on a stored DFT result in the DFT code's r²SCAN+rVV10, shifted by a fit to the scale of the DFT code's r²SCAN, and partly on a structure that a learned potential relaxed, and DFT didn't.", "Without spin–orbit coupling, a wide gap in r²SCAN of an oxide of Bi is typically within about 10% of the measured edge of absorption."]}, "run_times": {"this_property": ["r²SCAN+SOC single point with band energies (16 atoms, 36 k-points, with a search for the band edges): 2.7 min on 16 vCPUs (AMD EPYC)."]}}